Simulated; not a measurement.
{"formula": "Sr3(BO3)2", "space_group": "Pnnm", "property": "elastic stiffness", "method": {"name": "r²SCAN, from the stresses under strains of about 1% with the atoms relaxed, at 0 K", "program": "dft", "known_error": "In our tests of r²SCAN on semiconductors and insulators without moments, the bulk modulus was typically 6% from the measured one (167 crystals), and the shear modulus 4%, mostly too high (57)."}, "notes": ["The constants are the independent ones, in Voigt's notation, with x along a and y in the plane of a and b.", "The first three moduli are a polycrystal's, as Hill's means of Reuss's and Voigt's bounds, and they give the sound speeds and the Debye temperature. The hydrostatic bulk modulus is a single crystal's, in the limit of zero pressure. The minimum conductivity is Cahill's estimate of what vibrations alone would carry in the same solid fully disordered, at high temperature, and isn't the crystal's.", "An elastically stable crystal can still have unstable vibrations.", "The remaining notes are on the crystal's structure and ground state.", "The gap in r²SCAN is typically 20 to 30% too narrow, by our tests."], "structure": {"cell": {"a": 5.011, "b": 6.572, "c": 9.711}, "sites": [["Sr", "2a", 0, 0, 0], ["Sr", "4f", 0, 0.5, 0.188], ["B", "4g", 0.4686, 0.2622, 0], ["O", "4g", 0.265, 0.6856, 0], ["O", "8h", 0.167, 0.7261, 0.377]], "relaxed_in": "r²SCAN", "starting_structure": "a guess, made by putting other elements into another crystal's structure, and relaxing or resizing it with learned potentials"}, "values": {"bulk_modulus_GPa": 85.0, "shear_modulus_GPa": 34.3, "young_modulus_GPa": 90.8, "poisson_ratio": 0.32, "elastically_stable": true, "elastic_constants_GPa": {"C11": 141, "C12": 60.9, "C13": 73.0, "C22": 137, "C23": 43.4, "C33": 136, "C44": 17.6, "C55": 43.2, "C66": 43.2}, "density_g_per_cm3": 3.95, "hydrostatic_bulk_modulus_GPa": 84.6, "bulk_modulus_bounds_GPa": [84.6, 85.5], "shear_modulus_bounds_GPa": [32.1, 36.6], "universal_anisotropy_index": 0.72, "bulk_over_shear_modulus": 2.48, "young_moduli_along_x_y_z_GPa": [90.5, 110, 97.4], "linear_compressibilities_along_x_y_z_per_TPa": [2.84, 4.66, 4.33], "longitudinal_sound_speed_km_per_s": 5.75, "transverse_sound_speed_km_per_s": 2.95, "mean_sound_speed_km_per_s": 3.3, "debye_temperature_K": 403, "minimum_lattice_thermal_conductivity_W_per_m_K": 1.1}, "ground_state": {"method": "r²SCAN", "program": "dft", "energy_above_hull_meV_per_atom": 59, "magnetic_order": "none"}, "notes_on_the_results": {"notes": ["The remaining notes are on the crystal's structure and ground state.", "The crystal lies 59 meV per atom above another structure of this formula, a measured one (COD 1100067) in space group R-3c."]}, "run_times": {"this_property": ["r²SCAN relaxation in a fixed cell for the elastic constants, 7 runs (22 atoms, 72 k-points): from 7 s (1 step) to 17 s (5 steps) on 16 vCPUs (AMD EPYC), summing to 85 s."]}}